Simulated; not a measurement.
{"material": "amorphous SiO₂/largely crystalline HfO₂ with an oxide layer of 75% B and 25% Ti", "family": "dipole layers between amorphous silica and largely crystalline hafnia", "design": {"dopant": "B", "codopant": "Ti", "share": 25}, "added_cations_1e14_per_cm2": {"B": 5.44, "Ti": 1.81}, "method": "Learned potentials made this structure. NEP89 quenched the two films, and PET-MAD relaxed them, and then, with every mass set to 25 u, melted the middle of the stack at 5000 K, held it at 3200 K for 4.5 ps, cooled it to 1400 K in 9 ps and then to 100 K, and relaxed it. r²SCAN at 500 eV (PAW, Γ point, dipole correction) then relaxed it for up to 12 steps, towards 0.12 eV/Å. Atoms tagged 0 stayed where the potentials put them, and those tagged 2 moved as one body. The undoped stacks' and crystalline oxides' values were calculated beforehand in the DFT code, with the same PAW files. A threshold shift is the vacuum step of a blank, which is the same stack with a layer of HfO₂, less this stack's.", "check_against_measurements": "This method missed its check: for six elements, differences between mean shifts were 0.32 V off, where 0.25 was allowed and predicting no change gives 0.44. That supports a large change's direction, and not its size. The other quantities are unchecked. No measured shift was compared for B. Measured with Ti alone, in other stacks: about +0.25 V for 1 nm of its oxide (Maeng et al., Applied Physics Letters 96, 082905, 2010).", "limits": "There is no silicon channel, gate metal or fixed charge, and the layer was put at the interface by hand. The potentials have no explicit long-range electrostatics. PET-MAD's energies favour large dipoles more than r²SCAN's do, so it probably exaggerates differences between layers. The slab's free faces can set its gap. The melt's height is fixed by an assumed volume for each oxide, which the added thickness mostly repeats.", "note": "This is one small glass. Its step scatters from glass to glass by 0.6 to 1.2 V, depending on the layer, so only the mean of many is a prediction. A state's shares are as the DFT code divides it among the atoms, and another division would give other shares.", "zero_of_the_shifts": "The blank only adds HfO₂ to HfO₂, which should shift nothing, yet its vacuum step lies 0.26 ± 0.05 V from that of the stack with no layer, for an unknown cause. So the zero of these shifts is unsure by about that much, and those from the blank were mostly more negative than the measured ones. This layer's mean shift is negative from the blank and positive from the stack with no layer, so the calculation doesn't show which way it moves a threshold.", "threshold_shift_of_all_cells_V": {"mean": -0.088, "standard_error": 0.072, "cells": 128, "mean_from_the_stack_with_no_layer": 0.177}, "r2SCAN": {"vacuum_step_hafnia_less_silica_eV": -0.241, "slab_gap_eV": 2.296, "highest_filled_state_shares": {"Si": 0.0, "O": 0.95, "Hf": 0.05, "Ti": 0.0, "B": 0.0}, "lowest_empty_state_shares": {"Si": 0.01, "O": 0.22, "Hf": 0.02, "Ti": 0.74, "B": 0.0}, "threshold_shift_V": -1.268, "largest_force_left_eV_per_angstrom": 0.12, "dopants": {"B": {"effective_coordination_number": 2.97, "oxygen_bond_angstrom": 1.371, "share_of_its_oxygens_on_Si": 0.31, "share_of_its_oxygens_on_Hf": 0.44}, "Ti": {"effective_coordination_number": 3.48, "oxygen_bond_angstrom": 1.832, "share_of_its_oxygens_on_Si": 0.5, "share_of_its_oxygens_on_Hf": 0.38}}, "Si_O_Si_bridges": 43, "oxygens_on_one_Si": 10, "O_O_bonds": 0}, "structure_from_the_learned_potentials": {"cell_angstrom": [10.5, 10.5, 29.0], "elements": "Si O O O O O O Si O Si O O Si O Si Si O O O O O O O Si O Si Si Si O Si O O Si O Si O O O Si Si O O O O O O Si Si O O O O O O Si Si O O O O O Si Si O O O O Si O Si O Si O Hf Hf O Hf Hf Hf O O Hf Hf O O Hf Hf O Hf O O O O O O O Hf O Hf Hf O O O Hf O O O O O O Hf O O Hf O O O Hf O O O Hf O O O Hf O Hf O O O O O O O Hf Hf O Hf Hf O O O O Ti O O B O B O O O O B O O O O Ti B B B O O", "tags": "000101010101000101100110101010011100000101101001111000110010110010111110122221212221221211212122211112212211221111111222222112211121212112212111111111111111111111111", "positions_angstrom": [[4.192, 7.309, 6.39], [10.113, 2.678, 7.066], [5.676, 0.878, 5.268], [5.064, 3.992, 11.741], [7.445, 2.252, 6.773], [3.251, 8.446, 11.927], [2.158, 2.069, 6.544], [4.473, 9.312, 11.36], [2.629, 6.923, 6.162], [2.388, 2.93, 15.666], [1.363, 6.406, 8.49], [2.876, 4.906, 10.322], [7.486, 5.762, 8.724], [6.693, 7.176, 8.611], [5.198, 10.013, 6.087], [8.523, 0.29, 9.925], [8.448, 8.192, 6.523], [7.688, 5.363, 10.261], [1.27, 6.635, 12.385], [10.499, 6.681, 6.123], [5.989, 3.708, 5.4], [2.679, 2.154, 11.492], [3.773, 6.017, 12.58], [3.377, 1.341, 7.34], [1.718, 7.728, 16.472], [1.363, 6.176, 6.862], [0.454, 0.037, 11.866], [5.959, 2.256, 6.15], [5.624, 9.435, 12.597], [1.162, 3.162, 7.226], [6.44, 9.789, 7.108], [9.218, 6.255, 12.202], [1.495, 4.907, 9.515], [9.814, 0.523, 10.849], [8.837, 1.728, 7.37], [5.156, 6.067, 6.03], [8.263, 9.516, 8.926], [6.666, 4.734, 7.77], [5.213, 7.354, 9.228], [0.131, 5.493, 12.214], [4.788, 8.552, 5.484], [3.48, 0.554, 13.616], [5.007, 6.118, 10.205], [4.737, 2.256, 7.25], [7.397, 10.448, 11.074], [1.644, 3.34, 8.781], [6.424, 5.077, 6.176], [7.247, 9.232, 12.132], [10.345, 9.291, 12.704], [2.573, 3.052, 14.026], [1.181, 3.914, 16.298], [8.926, 6.031, 8.041], [8.643, 1.626, 8.978], [3.774, 10.405, 6.756], [2.444, 1.741, 13.078], [7.719, 6.168, 11.673], [4.245, 7.67, 7.987], [7.83, 5.786, 5.675], [5.206, 8.67, 10.122], [1.404, 4.589, 6.539], [0.033, 4.489, 13.505], [2.698, 7.203, 12.831], [8.938, 6.659, 6.53], [8.978, 0.225, 6.758], [0.939, 1.103, 12.995], [2.813, 1.052, 8.837], [0.357, 4.881, 10.688], [2.814, 0.916, 10.432], [1.689, 10.307, 10.84], [4.151, 5.21, 11.221], [7.294, 7.737, 11.542], [8.029, 9.513, 7.316], [6.459, 9.53, 17.965], [9.57, 1.524, 23.306], [4.322, 9.358, 22.204], [0.823, 7.919, 23.729], [6.071, 1.522, 23.306], [0.637, 3.29, 18.458], [9.57, 6.774, 23.304], [4.338, 1.37, 19.638], [2.572, 8.241, 21.912], [7.82, 9.36, 22.208], [2.571, 6.77, 23.302], [3.92, 6.782, 16.057], [0.817, 5.478, 23.671], [0.821, 4.107, 22.203], [9.413, 5.679, 19.623], [7.816, 5.48, 23.678], [5.922, 2.698, 15.645], [0.782, 9.667, 20.084], [7.822, 2.673, 23.732], [8.503, 5.428, 15.273], [6.071, 2.993, 21.916], [4.351, 9.402, 19.995], [7.822, 7.922, 23.732], [4.32, 7.919, 23.73], [7.819, 4.11, 22.206], [5.884, 0.803, 15.036], [8.077, 8.404, 18.16], [6.136, 0.274, 19.426], [6.061, 4.372, 18.011], [2.571, 2.99, 21.911], [4.319, 2.67, 23.73], [0.056, 0.712, 16.281], [7.816, 0.231, 23.68], [9.559, 0.271, 21.721], [8.105, 9.398, 13.48], [9.883, 9.884, 14.981], [0.823, 2.669, 23.73], [2.566, 0.266, 21.72], [1.084, 8.518, 18.204], [7.647, 6.783, 19.314], [2.737, 7.978, 19.028], [4.422, 3.03, 18.486], [0.621, 4.526, 19.975], [9.647, 9.773, 17.835], [7.966, 9.566, 20.054], [0.821, 9.357, 22.204], [9.569, 8.245, 21.917], [6.066, 0.27, 21.72], [0.817, 0.228, 23.673], [4.321, 4.108, 22.203], [2.567, 5.516, 21.719], [7.792, 4.312, 20.039], [8.059, 7.434, 16.458], [6.071, 6.771, 23.305], [6.065, 5.519, 21.718], [5.994, 5.616, 19.635], [9.73, 1.862, 17.86], [10.067, 7.33, 18.757], [4.321, 0.228, 23.676], [4.903, 7.17, 19.304], [6.072, 8.244, 21.917], [7.796, 1.56, 19.565], [9.558, 5.52, 21.719], [7.767, 3.111, 18.21], [9.566, 0.456, 19.603], [9.57, 2.995, 21.917], [2.571, 1.521, 23.303], [2.342, 0.7, 19.606], [4.32, 5.477, 23.675], [9.415, 4.444, 17.977], [5.234, 8.521, 15.189], [9.869, 2.301, 15.164], [9.83, 4.061, 15.189], [7.718, 3.099, 16.202], [2.481, 2.554, 18.417], [2.733, 7.411, 15.667], [1.646, 10.459, 17.838], [4.003, 8.161, 19.429], [6.766, 5.372, 12.693], [5.941, 3.499, 13.874], [3.92, 3.176, 16.306], [4.457, 4.245, 20.05], [7.618, 6.381, 15.726], [1.853, 1.422, 15.833], [2.647, 7.762, 14.323], [0.655, 1.782, 19.94], [5.983, 1.858, 17.776], [4.883, 10.086, 14.336], [9.465, 9.513, 13.766], [5.161, 7.192, 15.606], [5.942, 4.271, 12.784], [4.23, 0.303, 10.89], [6.211, 6.31, 15.528]]}, "structure_after_r2SCAN": {"cell_angstrom": [10.5, 10.5, 29.0], "elements": "Si O O O O O O Si O Si O O Si O Si Si O O O O O O O Si O Si Si Si O Si O O Si O Si O O O Si Si O O O O O O Si Si O O O O O O Si Si O O O O O Si Si O O O O Si O Si O Si O Hf Hf O Hf Hf Hf O O Hf Hf O O Hf Hf O Hf O O O O O O O Hf O Hf Hf O O O Hf O O O O O O Hf O O Hf O O O Hf O O O Hf O O O Hf O Hf O O O O O O O Hf Hf O Hf Hf O O O O Ti O O B O B O O O O B O O O O Ti B B B O O", "tags": "000101010101000101100110101010011100000101101001111000110010110010111110122221212221221211212122211112212211221111111222222112211121212112212111111111111111111111111", "positions_angstrom": [[4.192, 7.309, 6.39], [10.113, 2.678, 7.066], [5.676, 0.878, 5.268], [5.087, 3.998, 11.671], [7.445, 2.252, 6.773], [3.326, 8.489, 11.948], [2.158, 2.069, 6.544], [4.531, 9.352, 11.352], [2.629, 6.923, 6.162], [2.388, 3.064, 15.566], [1.363, 6.406, 8.49], [2.868, 4.9, 10.313], [7.486, 5.762, 8.724], [6.693, 7.176, 8.611], [5.198, 10.013, 6.087], [8.559, 0.285, 9.917], [8.448, 8.192, 6.523], [7.697, 5.37, 10.254], [1.307, 6.699, 12.249], [10.499, 6.681, 6.123], [5.989, 3.708, 5.4], [2.722, 2.187, 11.449], [3.788, 6.023, 12.553], [3.377, 1.341, 7.34], [1.736, 7.734, 16.442], [1.363, 6.176, 6.862], [0.508, 0.055, 11.837], [5.959, 2.256, 6.15], [5.671, 9.501, 12.588], [1.162, 3.162, 7.226], [6.44, 9.789, 7.108], [9.248, 6.324, 12.142], [1.493, 4.909, 9.503], [9.902, 0.489, 10.759], [8.837, 1.728, 7.37], [5.156, 6.067, 6.03], [8.263, 9.516, 8.926], [6.666, 4.734, 7.77], [5.213, 7.354, 9.228], [0.157, 5.558, 12.152], [4.788, 8.552, 5.484], [3.474, 0.612, 13.572], [4.993, 6.11, 10.171], [4.737, 2.256, 7.25], [7.472, 10.457, 11.095], [1.644, 3.34, 8.781], [6.424, 5.077, 6.176], [7.284, 9.243, 12.149], [10.397, 9.319, 12.678], [2.591, 3.155, 13.927], [1.188, 4.056, 16.185], [8.926, 6.031, 8.041], [8.643, 1.626, 8.978], [3.774, 10.405, 6.756], [2.447, 1.806, 13.036], [7.738, 6.181, 11.663], [4.245, 7.67, 7.987], [7.83, 5.786, 5.675], [5.233, 8.677, 10.112], [1.404, 4.589, 6.539], [0.094, 4.572, 13.443], [2.724, 7.225, 12.784], [8.938, 6.659, 6.53], [8.978, 0.225, 6.758], [0.934, 1.185, 12.928], [2.813, 1.052, 8.837], [0.342, 4.894, 10.649], [2.87, 0.93, 10.429], [1.779, 10.302, 10.866], [4.149, 5.207, 11.198], [7.271, 7.742, 11.569], [8.029, 9.513, 7.316], [6.422, 9.692, 17.828], [9.516, 1.7, 23.17], [4.269, 9.534, 22.069], [0.77, 8.095, 23.593], [6.018, 1.698, 23.17], [0.613, 3.434, 18.362], [9.516, 6.95, 23.169], [4.297, 1.533, 19.544], [2.518, 8.417, 21.776], [7.766, 9.536, 22.072], [2.518, 6.946, 23.166], [3.935, 6.78, 15.988], [0.764, 5.654, 23.535], [0.768, 4.283, 22.067], [9.371, 5.825, 19.496], [7.762, 5.656, 23.542], [5.906, 2.753, 15.59], [0.738, 9.823, 19.947], [7.769, 2.849, 23.596], [8.544, 5.56, 15.169], [6.018, 3.169, 21.78], [4.315, 9.567, 19.846], [7.769, 8.098, 23.596], [4.267, 8.095, 23.595], [7.766, 4.286, 22.07], [5.893, 0.827, 15.022], [8.027, 8.554, 18.04], [6.091, 0.423, 19.297], [6.028, 4.502, 17.88], [2.518, 3.166, 21.775], [4.266, 2.846, 23.594], [0.066, 0.827, 16.217], [7.763, 0.407, 23.544], [9.506, 0.447, 21.585], [8.165, 9.395, 13.48], [9.96, 9.953, 14.935], [0.77, 2.845, 23.594], [2.513, 0.442, 21.584], [1.062, 8.63, 18.103], [7.612, 6.929, 19.187], [2.69, 8.107, 18.976], [4.382, 3.18, 18.389], [0.582, 4.677, 19.858], [9.61, 9.907, 17.72], [7.913, 9.72, 19.916], [0.768, 9.533, 22.068], [9.516, 8.421, 21.781], [6.013, 0.446, 21.584], [0.764, 0.404, 23.537], [4.268, 4.284, 22.067], [2.514, 5.692, 21.583], [7.746, 4.472, 19.901], [8.004, 7.536, 16.362], [6.018, 6.947, 23.169], [6.012, 5.695, 21.583], [5.953, 5.774, 19.497], [9.713, 1.996, 17.759], [10.037, 7.472, 18.655], [4.268, 0.404, 23.54], [4.891, 7.344, 19.139], [6.019, 8.42, 21.781], [7.764, 1.711, 19.447], [9.505, 5.696, 21.584], [7.746, 3.256, 18.105], [9.526, 0.598, 19.484], [9.517, 3.171, 21.781], [2.518, 1.697, 23.167], [2.313, 0.843, 19.481], [4.267, 5.653, 23.539], [9.401, 4.579, 17.853], [5.196, 8.555, 15.122], [9.87, 2.419, 15.085], [9.844, 4.172, 15.11], [7.695, 3.212, 16.099], [2.45, 2.687, 18.294], [2.738, 7.404, 15.628], [1.619, 10.575, 17.7], [3.973, 8.315, 19.307], [6.814, 5.334, 12.66], [5.95, 3.45, 13.782], [3.911, 3.308, 16.201], [4.413, 4.423, 19.916], [7.617, 6.473, 15.616], [1.854, 1.559, 15.731], [2.613, 7.732, 14.285], [0.623, 1.924, 19.818], [5.945, 1.99, 17.686], [4.87, 10.145, 14.317], [9.527, 9.541, 13.744], [5.156, 7.218, 15.507], [5.969, 4.248, 12.714], [4.306, 0.338, 10.851], [6.222, 6.362, 15.375]]}, "run_times": ["melt and quench of 2 cells with the learned potential PET-MAD, 64 runs (165 atoms): 2,406 to 5,073 s each on 4 vCPUs (AMD EPYC, Intel Xeon).", "r²SCAN relaxation, 128 runs (165 atoms): 118 to 1,093 s each on 16 vCPUs (AMD EPYC, Intel Xeon).", "HSE06 single point, 4 runs (165 atoms): 463 to 652 s each on 16 vCPUs (AMD EPYC, Intel Xeon)."]}